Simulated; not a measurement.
{"formula": "CoIr2", "space_group": "Immm", "property": "electric field gradients and quadrupole couplings", "method": {"name": "r²SCAN", "program": "dft", "known_error": "These runs use the DFT code's usual PAW data, as the ground state did."}, "notes": ["The gradients are for atoms at rest. Vzz is the tensor's principal value of largest size. A coupling is the size of eQVzz/h, for the isotope's tabulated quadrupole moment Q (Stone, IAEA, INDC(NDS)-0833, 2021).", "Spin–orbit coupling is left out, which can move the gradients at and beside Ir. In our tests it moved some heavy elements' by next to nothing, and Bi's in Bi₂Se₃ by over half.", "The gradients are those of the magnetic state, whose order, uneven filling of the orbitals or slight distortion can give a site a gradient or an asymmetry that the structure's symmetry forbids. Where it makes a site's atoms differ, the largest is given. An NQR line leaves out the hyperfine field of that order, which would split it.", "The remaining notes are on the crystal's structure and ground state.", "r²SCAN puts the magnetic metals Cr, Fe and Co too low in energy beside many of their compounds, so one that has been made can seem unstable, most of all where that element is among its competing phases.", "r²SCAN can give a metal moments that are too large, or that the real one lacks, and can choose the wrong order."], "caution": "Some of these results are doubtful; see the notes after them.", "values": {"sites": {"Co": {"Vzz_1e21_V_per_m2": -1.17, "asymmetry": 0.28, "isotope": "59Co", "quadrupole_coupling_size_MHz": 11.9, "highest_NQR_line_MHz": 2.53}, "Ir": {"Vzz_1e21_V_per_m2": -4.07, "asymmetry": 0.8, "Vzz_axis": "along a (towards a neighbouring Ir)", "isotope": "191Ir", "quadrupole_coupling_size_MHz": 80.2, "highest_NQR_line_MHz": 44.2}}}, "structure": {"cell": {"a": 2.68, "b": 3.721, "c": 7.92}, "sites": [["Co", "2a", 0, 0, 0], ["Ir", "4i", 0, 0, 0.3352]], "relaxed_in": "r²SCAN", "starting_structure": "a calculated one from the Alexandria database"}, "ground_state": {"method": "r²SCAN", "program": "dft", "energy_above_hull_meV_per_atom": 47, "magnetic_order": "ferromagnetic", "kind_of_order_is_decided_in_this_method": false}, "notes_on_the_results": {"notes": ["By Löwdin's projections in the DFT code, Ir's d orbitals hold 7.91 electrons, and dxy + dx²−y² − (dxz + dyz)/2 − dz² is +0.01, with z along the axis of Vzz. These counts move charge from anions to cations, so they compare only between sites with like neighbours, and to about 0.03 electron. A positive imbalance makes Vzz more positive, but uneven p orbitals, which aren't counted, often outweigh it.", "The gradient at Ir is less sure than the known error says.", "At Co, a coarser mesh of k-points may change the gradient by up to a quarter, or by 0.04 × 10²¹ V/m² where it is small.", "Where the asymmetry is near 1, Vzz's sign and axis say little.", "The remaining notes are on the crystal's structure and ground state.", "The magnetic order is undecided, since the lowest states are too close to rank with confidence."]}, "run_times": {"this_property": ["r²SCAN single point with electric field gradients (3 atoms, 24,696 k-points, spin-polarised): 75 s on 16 vCPUs (Intel Xeon).", "r²SCAN single point with electric field gradients on a coarser k-mesh as a check (3 atoms, 10,240 k-points, spin-polarised): 2.5 min on 4 vCPUs (Intel Xeon).", "r²SCAN single point (3 atoms, 5,184 k-points, spin-polarised): 90 s on 4 vCPUs (AMD EPYC).", "Together these used 36 vCPU-minutes."]}}